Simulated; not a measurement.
{"step": "CH3C(CH2)CH3* + O* → CH3C(CH2)CH2* + OH*", "face": "W(110)", "about": "Part of a network of reactions for the thermal atomic layer deposition of W on itself. The slab was cut from the crystal at rev-vdW-DF2's lattice (a = 3.172 Å), and is 6.7 Å thick, with its lowest 50% of atoms held. In rev-vdW-DF2's tests of this slab with Cl, CO and an adatom, a finer k-mesh than the energies' moved an energy of adsorption by up to 0.04 eV (2.1%), a wider cell (where the site was the same) by 0.010 eV (0.5%), and more held layers by 0.02 eV (0.8%), where the percentages are of those energies' mean size.", "method": "Plane-wave PAW DFT in our DFT code. rev-vdW-DF2 made the structures and vibrations, from starts that learned potentials proposed, and r²SCAN+rVV10, optB88-vdW and RPBE are single points on those structures. optB88-vdW is close kin to rev-vdW-DF2, so their agreement shows little, and RPBE has no dispersion, so it binds large fragments too weakly. A star marks what is adsorbed. Each fragment is alone in its cell on a clean face, where a film that grows is crowded and rough. Energies are electronic, with no zero-point energy unless they say so. The slab is W64, with its lowest 32 atoms held, in a cell of 1.14 nm² by 25 Å, with a dipole correction. Its k-mesh is 3×3 for structures and 3×3 for energies, which are extrapolated from a Gaussian smearing of 0.2 eV. Each energy had a search for lower electronic states. rev-vdW-DF2's also tested for a magnet, and the other methods have spin only where it found one. Wavenumbers are with the slab held still, so by the reduced mass the stretch of a bond to one of its atoms is too low, by up to about half where that atom is much the lighter. Reactants and products are each at their lowest found, and apart, from runs that aren't among those timed here. Atoms count as bonded within 1.22 times the sum of their covalent radii plus 0.1 Å, and hollows of different stacking aren't told apart.", "search": "The learned potential PET-MAD began 18 scans and 40 guesses with the bonds half made, and refined the lowest, which it also tried at 24 other places. Another learned potential climbed from 32 copies of the lowest tops. DFT tried 3 of the lowest paths, and a lower one may exist. Moves between sites and conformers are taken to be faster than the step. One calculator jumped between all these structures, which is the likely cause of any warning on its trajectory's energy.", "known_errors": ["Against 15 barriers of small molecules on Ru, Rh, Ir and NiAl, derived from measurements (three are those of functionals that match molecular beams, one of them RPBE), the mean absolute error was 0.41 eV (46% of the mean size) in rev-vdW-DF2, 0.50 (55%) in r²SCAN+rVV10, 0.35 (39%) in optB88-vdW and 0.16 (18%) in RPBE. On average rev-vdW-DF2 put the 7 from the gas 0.56 eV (77%) too low, the 5 splittings on the surface 0.29 eV (31%) too low and the 3 recombinations 0.28 eV (22%) too high. In rev-vdW-DF2, 29 differences between them of over 0.2 eV (0.87 on average) were 58% off, and 86% had the right sign. So rev-vdW-DF2 missed our pass mark (0.2 eV and 25%, with differences under 50% off and 85% right in sign). RPBE met it. Trends between faces are barely tested. No measured case had a halogen, a precursor or a large ligand, or was on Mo or a silicide.", "A random 162 steps were searched again on PET-MAD alone, about three times as hard and from another seed. In rev-vdW-DF2 its top was over 0.1 eV lower (about 14% of a typical barrier) in 24, and that much higher in 11. Only 10 of the lower ones were converged saddles that lead to the products, and those were at most 0.5 eV lower.", "As a test of the program alone, VASP made r²SCAN+rVV10 single points on the same structures for 1099 steps of smaller fragments without spin. Its barriers differed from our DFT code's by a mean 0.004 eV (0.6% of their mean size), and by at most 0.03."], "outcome": "The top is a saddle that was converged on DFT's forces, with a negative curvature along its mode. DFT relaxations from its two sides gave the structures before and after it. Those could stop at 0.05 eV/Å, so either may be a shelf and no true minimum.", "top_above_the_reactants_eV": {"rev-vdW-DF2": 1.33, "r²SCAN+rVV10": 1.39, "optB88-vdW": 1.42, "RPBE": 1.44, "range": "0.11 eV, 8% of their mean size (0.09 eV without RPBE)"}, "reaction_energy_eV": {"rev-vdW-DF2": 0.39, "r²SCAN+rVV10": 0.29, "optB88-vdW": 0.51, "RPBE": 0.51, "range": "0.22 eV, 52% of their mean size (0.22 eV without RPBE)", "signs": "agree"}, "rates": {"about": "By transition-state theory, at kT/h over the highest in free energy of the top and the two sides, with no tunnelling, diffusion or count of equivalent paths. Where two fragments meet, a constant is per site, and is to be multiplied by both coverages. The adsorbate's atoms vibrate harmonically on a rigid slab, with imaginary modes and those under 50 cm⁻¹ raised to that, which understates the entropy of what is loosely bound.", "°C": [200, 300, 400], "forward": {"rev-vdW-DF2_zero_point_change_to_the_top_eV": -0.12, "rev-vdW-DF2_prefactor_over_the_top_at_300_°C_per_s": "2.3e+12", "log10_rate_constant_per_s": {"rev-vdW-DF2": [-0.6, 1.7, 3.3], "r²SCAN+rVV10": [-1.1, 1.2, 2.9], "optB88-vdW": [-1.5, 1.0, 2.7], "RPBE": [-1.7, 0.8, 2.5], "range": [1.1, 0.9, 0.8], "range_without_RPBE": [0.9, 0.7, 0.6]}}, "backward": {"rev-vdW-DF2_zero_point_change_to_the_top_eV": -0.1, "rev-vdW-DF2_prefactor_over_the_top_at_300_°C_per_s": "4.4e+12", "log10_rate_constant_per_s": {"rev-vdW-DF2": [3.6, 5.2, 6.3], "r²SCAN+rVV10": [2.0, 3.8, 5.2], "optB88-vdW": [4.0, 5.5, 6.6], "RPBE": [3.8, 5.3, 6.4], "range": [2.0, 1.7, 1.4], "range_without_RPBE": [2.0, 1.7, 1.4]}}}, "in_rev-vdW-DF2": {"apart": {"CH3C(CH2)CH3*": "C to 3 W; H to 1 W; C to 1 W", "O*": "O to 3 W", "CH3C(CH2)CH2*": "C to 3 W; H to 1 W (×2); C to 1 W; C to 2 W", "OH*": "O to 3 W"}, "along_the_path": {"before": {"eV_against_the_top_on_the_structures_mesh": -1.27, "parting_C5–H6_Å": 1.11, "forming_H6–O13_Å": 2.48, "bonded": "C to 3 W; H to 1 W (×2); C to 1 W; O to 3 W"}, "top": {"eV_against_the_top_on_the_structures_mesh": 0.0, "parting_C5–H6_Å": 1.52, "forming_H6–O13_Å": 1.17, "bonded": "C to 3 W; H to 1 W (×2); C to 1 W (×2); O to 3 W"}, "after": {"eV_against_the_top_on_the_structures_mesh": -0.27, "parting_C5–H6_Å": 2.34, "forming_H6–O13_Å": 0.98, "bonded": "C to 3 W; H to 1 W; C to 1 W (×2); O to 2 W"}}, "at_the_top": {"bonds_to_the_slab_Å": {"C1–W(s)": [2.35, 2.35, 2.39], "H2–W(s)": [2.02], "C4–W(s)": [2.22], "C5–W(s)": [2.36], "H6–W(s)": [2.05], "O13–W(s)": [2.07, 2.09, 2.38]}, "own_bonds_Å": {"C1–H2": 1.17, "C1–C4": 1.51, "C4–C5": 1.52, "C4–C9": 1.52, "H6–O13": 1.17}, "bader_charge_e": -1.73, "bader_charges_e": {"C1": -0.51, "C4": -0.18, "C5": -0.38, "C9": 0.03, "O13": -1.16}, "work_function_eV": {"clean": 5.02, "with_it": 4.46}, "d_band_centre_of_the_bonded_atoms_when_clean_eV": 0.0, "largest_move_of_a_slab_atom_Å": 0.16, "wavenumbers_cm-1": "1070i 118 145 193 226 251 315 347 349 372 448 476 501 568 640 676 762 935 952 967 991 1054 1106 1119 1173 1178 1324 1346 1368 1418 1425 1554 2230 2731 2798 2883 2963 2988 2999", "structure_Å": "C1 0.00 0.00 1.70; H2 -0.31 -1.10 1.96; H3 -0.76 0.64 2.24; C4 1.41 0.22 2.18; C5 2.16 -1.08 2.43; H6 2.02 -2.50 1.93; H7 1.64 -1.65 3.24; H8 3.17 -0.88 2.79; C9 1.59 1.27 3.27; H10 1.02 2.18 3.06; H11 1.26 0.86 4.25; H12 2.65 1.55 3.36; O13 2.01 -3.56 1.41; W(s) -0.40 -1.58 0.00; W(s) -1.29 1.01 0.02; W(s) 1.49 0.94 0.09; W(s) 2.46 -1.59 0.14; W(s) 0.54 -4.17 0.06; W(s) 3.38 -4.26 0.03"}}, "run_times": ["a search for a fragment's poses with the learned potential PET-MAD (76 atoms): 493 s on 16 vCPUs (Intel Xeon).", "a search for a step's saddles with the learned potential PET-MAD (77 atoms): 1,037 s on 16 vCPUs (Intel Xeon).", "rev-vdW-DF2 search for a saddle and its ends in our DFT code, with the learned potential PET-MAD choosing the steps (77 atoms): 1,907 s on 16 vCPUs (Intel Xeon).", "rev-vdW-DF2 relaxation of a slab in our DFT code (64 atoms): 78 s on 16 vCPUs (Intel Xeon).", "rev-vdW-DF2 single point on a slab in our DFT code, with a search for lower electronic states, 3 runs (64 to 77 atoms): 122 to 602 s each on 16 vCPUs (AMD EPYC, Intel Xeon).", "r²SCAN+rVV10 single point on a slab in our DFT code, with a search for lower electronic states, 2 runs (64 to 77 atoms): 151 to 246 s each on 16 vCPUs (AMD EPYC).", "optB88-vdW single point on a slab in our DFT code, with a search for lower electronic states, 2 runs (64 to 77 atoms): 45 to 87 s each on 16 vCPUs (AMD EPYC, Intel Xeon).", "RPBE single point on a slab in our DFT code, with a search for lower electronic states, 2 runs (64 to 77 atoms): 29 to 192 s each on 16 vCPUs (AMD EPYC, Intel Xeon).", "searches for saddles and their ends with a learned potential, and not DFT (77 atoms): 15 s on one shared H100.", "rev-vdW-DF2 force constants of an adsorbate by finite differences in our DFT code, 3 runs (77 atoms): 748 to 1,880 s each on 16 vCPUs (AMD EPYC, Intel Xeon)."]}